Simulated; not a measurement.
{"film": "amorphous In–Zn oxide (In:Zn = 1:1)", "defect": "one H in an oxygen vacancy", "series": "Single H atoms in oxygen vacancies in amorphous In–Zn oxide (In:Zn = 1:1), from site to site", "method": "Plane-wave PAW DFT in our DFT code, at the one k-point (¼, ¼, ¼) and at the film's own fixed lattice. r²SCAN found the structures, with the middle of a smooth cutoff at 330 eV in the searches and then at 540 eV. HSE06, DD-PBE0 and HISS are single points at those structures, at 510 eV. DD-PBE0 has 1/ε∞ = 0.248 of exact exchange, by the film's calculated ε∞, and HISS is a double range-separated hybrid. An even number of electrons was relaxed without spin, and then tested for a lower magnetic state in r²SCAN, but in the hybrids only at saddles with a narrow gap. \"HSE06, relaxed\" is no single point, but has each structure converged again in HSE06. At each charge DFT relaxed starting structures about the site, and for a full shell that stayed there a learned potential proposed more. The lowest form at the site was taken, which needn't be the lowest in the cell. Where hops were searched, it then settled, step by step, into any lower minimum that it reaches with its electrons kept, either over less than 0.2 eV or, if that minimum is no hop away, by a way no higher than its lowest hop. Values are for the settled form unless they say otherwise. Only forms with the H on metal were searched, and a hydroxyl beside trapped electrons may lie lower. Further electrons count as the defect's if a metal within 4.2 Å of the H has a good share of them, so their trap may be a new bond beside it. Some starts at −1 moved metals or an O by 1 to 3 Å to make room for one, and how fast such a form arises is unknown. The learned potential followed up only the first round of those starts, and only where that gave a new or lower form. A formation energy has the Fermi level at the conduction edge, counts O from ½O₂ and H from ½H₂ at rest, and has Kumagai and Oba's correction for a charge's images. A level (q/q′) is the Fermi level at which those charges tie. Levels are counted from the same method's conduction edge in the perfect cell, with its atoms at rest, so a negative one is in the gap and a positive one in the band. That edge is at Γ, from a 2×2×2 mesh. Electrons that spread over more than a quarter of the atoms are the band's, and give no value. Atoms' shares and charges, lengths and harmonic wavenumbers are r²SCAN's. A free energy adds the ideal gas and three modes for each atom that comes or goes, and no other change in the film's vibrations or edges. To see whether the glass itself had relaxed, each full shell's form was undone, with any missing O put back in the best of up to 25 holes. A form one hop away wasn't, and may include such a gain. It's the end of one of the lowest few hops, and others may end lower. In, Ga and Zn count as bonded to O within 2.65, 2.35 and 2.5 Å, and to H within 2.45, 2.2 and 2.25. A bond to O is broken or made if it passes that by 0.15 Å on both sides. Coordinates are in Å from the O, the vacant site, the H or the middle of two H.", "film's_making": "The film is modelled by 7 cubic, periodic and stoichiometric cells of 162 atoms, with no surface and no hydrogen of their own. A learned potential cooled each from a melt, at 10 K/ps from 1,900 to 700 K, at no pressure. 5 more of this film's cells were dropped for beginning to crystallise. r²SCAN relaxed the cells to zero pressure, though a cube keeps a shear stress of about 1 GPa, and aged them: it put a vacancy (neutral, and +2) or a proton at each O, or a hydride beside each metal atom, relaxed, undid that and relaxed again, and kept any form that was over 0.04 eV lower with no O–O or metal–metal bond. A wider search can still find lower ones. A sputtered or ALD film isn't made so, and its structure may differ.", "known_errors": "At 34 sites r²SCAN's search was repeated with twice the effort and another seed. Of their 60 forms, 49 kept their energy within 0.05 eV. Seven came out lower, by up to 0.4 eV (about 30% of r²SCAN's gap), and four higher, by up to 0.75. Forms in five compositions were relaxed again in cells eight times as large, in r²SCAN at the lower cutoff and with no new search. Some bare vacancies then gave their electrons to the band, and fell by 0.4 to 1.5 eV (30% of r²SCAN's gap or more), so the small cell can hold forms that a film wouldn't. They were all three neutral ones whose filled level lay within 0.3 eV of the conduction edge, three of 13 from there to 0.7, and seven of nine at +1 within 0.6, but none of 13 deeper forms. With electrons kept at the defect, 39 levels moved by 0.05 eV (root mean square; 4% of that gap), and 81 formation energies by 0.06, but 20 others, in which more than five atoms move over 0.5 Å, by 0.18 (15%). At the same structures, 16 r²SCAN levels differed in VASP by 0.04 eV, and 40 formation energies by 0.07 (root mean squares; 3 and 5% of the gap). From each method's conduction edge, 29 levels lay on average 0.57 eV higher in r²SCAN than in the RPA with G₀W₀'s edge, and 0.40 higher in HSE06 (19 and 14% of G₀W₀'s gap). DD-PBE0's and HISS's differed from the RPA's by 2 and 5% of it (root mean squares), though their gaps are 17% wider. Those tests were made before starts that rearrange the film were added at −1. With about twice the starts, that form's energy then stayed within 0.05 eV at 11 of 16 sites, fell at two, by up to 0.7 eV (about half of r²SCAN's gap), and rose at three, by up to 0.5. In cells eight times as large, 20 forms with two electrons trapped beside one H were relaxed again too. Five of the nine whose filled level lay over r²SCAN's conduction edge or within 0.3 eV of it gave them to the band, but none of 11 deeper ones. With their electrons kept, their levels moved by 0.05 eV (root mean square; 3% of r²SCAN's gap). ", "lab_check": "We found no measured thermodynamic level or formation energy of this defect in an amorphous film, so those and their trends with composition are unchecked. In crystalline ZnO, r²SCAN makes H on an O site a shallow donor, as is observed. Five of hydrogen's harmonic wavenumbers in crystalline ZnO and In₂O₃ were 5.3% from measured ones in r²SCAN (root mean square, with the stretches' anharmonicity taken out), which just misses our bar of 5%. This defect's two were 8% low and 5% high. HSE06's gap of amorphous InGaZnO₄ is 21% under measured ones, and DD-PBE0's and HISS's are 8 to 9% over.", "cell": {"atoms": "In36 Zn36 O90", "side_Å": 12.76, "film's_density_g/cm³": 6.32}, "site": "cell 4, site 109 (In4), an O that was chosen at random, apart from its cell's others", "that_O_in_the_perfect_film": {"its_metals_(and_how_many_O_each_has)": "In at 2.09 Å (5 O), In at 2.13 Å (5 O), In at 2.25 Å (5 O), In at 2.26 Å (6 O)", "Bader_charge_e": -1.28, "electron's_potential_energy_over_the_mean_at_O_eV": -0.59, "atoms_within_3.5_Å_xyz": "O 0.00 0.00 0.00; In 1.66 -1.27 0.11; In 0.19 2.12 -0.11; In -0.86 -0.16 2.07; In -1.77 -0.50 -1.32; O -2.40 -0.89 0.90; O 0.03 1.75 2.14; O -0.46 -0.01 -2.89; O -2.19 1.59 -1.26; O 2.27 -0.84 -1.82; O 2.67 0.20 1.56; Zn 1.34 0.63 -2.79; O 0.25 -1.92 2.64; O 0.62 2.51 -2.25"}, "cell's_gap_eV": {"r²SCAN": 0.91, "HSE06": 1.94, "DD-PBE0": 2.61, "HISS": 2.85, "HSE06, relaxed": 2.01}, "calculated_static_permittivity_in_the_correction": 14.6, "charges": [{"charge": "+1", "starting_structures": "28", "hydrogen_is": "H on metal", "hydrogen": [{"nearest_O_Å": 2.591, "its_metals": "In at 1.86 Å (5 O), In at 2.21 Å (4 O)", "Bader_charge_e": -0.43}], "from_the_chosen_site_Å": 0.32, "film's_change": {"furthest_move": "In by 2.93 Å", "move_over_0.5_Å": "4 In, 1 Zn and 4 O", "bonds_broken": "6 In–O and 1 Zn–O", "bonds_made": "7 In–O and 1 Zn–O"}, "atoms_within_3.5_Å_xyz": "H 0.00 0.00 0.00; In -0.07 1.85 -0.24; In -0.97 -0.41 1.94; O -0.15 1.50 2.11; O -2.10 1.37 -1.21; O -2.52 -1.14 0.74; In -2.56 -0.62 -1.51; O -0.75 -0.50 -2.95; O 1.79 -1.21 -2.21; Zn 1.01 0.50 -2.92; O 2.63 0.10 1.81; O 0.36 2.32 -2.41; O 0.04 -2.15 2.60; In -0.01 -2.40 -2.40; O 1.62 2.99 0.47", "H's_wavenumbers_cm⁻¹": [1262, 762, 618], "formation_energy_eV": {"r²SCAN": 2.5, "HSE06": 2.53, "DD-PBE0": 2.83, "HISS": 3.17, "HSE06, relaxed": 2.57}, "of_which_the_images'_correction_in_r²SCAN_eV": 0.06, "a_lower_form_one_hop_away": {"hop": "from H on metal to a hydroxyl", "barrier_in_r²SCAN_eV": 1.27, "formation_energy_eV": {"r²SCAN": 2.07, "HSE06": 1.97, "DD-PBE0": 2.28, "HISS": 2.74, "HSE06, relaxed": 2.01}}, "to_add_for_a_free_energy_eV": {"note": "Those two gases can't be in equilibrium together. In H₂, water sets a far lower potential for O, which wasn't calculated."}}, {"charge": "0", "starting_structures": "3, of which 3 gave electrons to the conduction band", "no_form": "r²SCAN found none here, and the hybrids weren't tried."}, {"charge": "−1", "starting_structures": "81, of which 50 gave electrons to the conduction band, 8 went to another place or bonding and 1 trapped their charge elsewhere in the film", "hydrogen_is": "H on metal", "hydrogen": [{"nearest_O_Å": 2.497, "its_metals": "In at 1.70 Å (4 O), In at 2.28 Å (3 O)", "Bader_charge_e": -0.4}], "trapped_electrons": {"of_the_highest_filled_level": "In with 3 O has 23% (and gains 0.79 e), In with 4 O has 8% (and gains 0.26 e)", "closest_of_those_metals": "In–In at 2.92 Å, against 3.38 in the perfect film"}, "from_the_chosen_site_Å": 1.0, "film's_change": {"furthest_move": "O by 0.51 Å", "move_over_0.5_Å": "1 O", "bonds_broken": "1 In–O", "bonds_made": "1 In–O"}, "atoms_within_3.5_Å_xyz": "H 0.00 0.00 0.00; In -0.09 1.64 0.45; Zn 0.82 0.03 -2.10; In 0.78 -2.06 0.59; O -0.92 -0.80 -2.18; O 1.78 -1.51 -1.17; O 0.20 2.03 -1.81; In -2.50 -1.14 -0.80; O -0.31 1.03 2.72; O -2.72 0.98 -0.74; In -0.98 -1.00 2.66; O 1.54 2.75 1.13; O -2.63 -1.47 1.46; O 2.40 -0.28 2.38; O 3.26 0.88 -0.52", "H's_wavenumbers_cm⁻¹": [1858, 671, 400], "trapped_electrons'_Kohn–Sham_level_eV": {"r²SCAN": 0.26, "HSE06": -0.26, "DD-PBE0": -0.89, "HISS": -0.73, "HSE06, relaxed": -0.34}, "formation_energy_eV": {"r²SCAN": 4.79, "HSE06": 4.3, "DD-PBE0": 4.02, "HISS": 4.28, "HSE06, relaxed": 4.27}, "of_which_the_images'_correction_in_r²SCAN_eV": 0.1, "to_add_for_a_free_energy_eV": {"for its H, against 0.05 bar of H₂": {"100 °C": 0.29}, "note": "Those two gases can't be in equilibrium together. In H₂, water sets a far lower potential for O, which wasn't calculated."}}], "level_(+1/−1)_from_the_conduction_edge_eV": {"r²SCAN": 1.14, "HSE06": 0.88, "DD-PBE0": 0.59, "HISS": 0.55, "HSE06, relaxed": 0.85}, "that_level_with_the_lower_forms_one_hop_away_eV": {"r²SCAN": 1.36, "HSE06": 1.16, "DD-PBE0": 0.87, "HISS": 0.77, "HSE06, relaxed": 1.13}, "stable_charge_at_the_conduction_edge,_before_any_hop": {"r²SCAN": "+1", "HSE06": "+1", "DD-PBE0": "+1", "HISS": "+1", "HSE06, relaxed": "+1"}, "those_methods_agree_on_it": true, "formation_energy_of_this_site's_vacancy_with_no_H,_before_any_settling_elsewhere,_by_charge_eV": {"+2": {"r²SCAN": 3.25, "HSE06": 3.47, "DD-PBE0": 4.08, "HISS": 4.62, "HSE06, relaxed": 3.53}, "0": {"r²SCAN": 3.31, "HSE06": 3.08, "DD-PBE0": 3.09, "HISS": 3.55, "HSE06, relaxed": 3.08}}, "energy_of_filling_it_from_H₂,_for_each_H,_with_electrons_at_the_conduction_edge_eV": {"from charge 0 to +1": {"r²SCAN": -0.81, "HSE06": -0.54, "DD-PBE0": -0.26, "HISS": -0.37, "HSE06, relaxed": -0.51}, "from charge +2 to +1": {"r²SCAN": -0.75, "HSE06": -0.94, "DD-PBE0": -1.25, "HISS": -1.44, "HSE06, relaxed": -0.96}}, "notes": ["At charge +1, the film doesn't go back once the defect is undone, but in r²SCAN stays 0.16 eV over where it began.", "At charge −1, in r²SCAN and HSE06, the highest filled level lies over the conduction edge or within 0.3 eV of it, so in a larger cell the band may take its electrons."], "note_on_the_runs": "A run of rough relaxations has up to four, with the time of all and the steps of the longest.", "run_times": ["rough r²SCAN relaxations of a search, in our DFT code, 27 runs (162 atoms): 70 to 602 s each on 8 vCPUs (AMD EPYC).", "relaxations with a learned potential, and not DFT, 2 runs (162 atoms): 6 to 7 s each on one shared H100.", "rough r²SCAN relaxations of a search, in our DFT code, 21 runs (162 atoms): 112 to 1,521 s each on 4 vCPUs (AMD EPYC, Intel Xeon).", "r²SCAN relaxation and single point, in our DFT code, 3 runs (162 atoms): 126 to 265 s each on 8 vCPUs (AMD EPYC).", "single points in HSE06, DD-PBE0, HISS, with the search for lower states, in our DFT code, 2 runs (162 atoms): 37 to 47 s each on one H200.", "HSE06 relaxation and single point, in our DFT code, 2 runs (162 atoms): 23 to 29 s each on one H200.", "r²SCAN force constants by finite differences, in our DFT code, 3 runs (162 atoms): 202 to 240 s each on 8 vCPUs (AMD EPYC).", "single points in HSE06, DD-PBE0, HISS, with the search for lower states, in our DFT code (162 atoms): 85 s on one H100.", "HSE06 relaxation and single point, in our DFT code (162 atoms): 29 s on one H100.", "the molecule O₂ in each method, in our DFT code (2 atoms): 44 s on one H200.", "the molecule H₂ in each method, in our DFT code (2 atoms): 56 s on one H200.", "rough r²SCAN relaxations of a search, in our DFT code (162 atoms): 11 s on one H200.", "r²SCAN relaxation and single point, in our DFT code (162 atoms): 17 s on one H200.", "single points in r²SCAN, HSE06, DD-PBE0, HISS, with the search for lower states, in our DFT code (162 atoms): 127 s on one H200.", "single points in HSE06, with the search for lower states, in our DFT code (162 atoms): 40 s on one H200."]}